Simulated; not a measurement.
{"formula": "HgF2", "space_group": "Fm-3m", "property": "relaxed structure and ground state", "method": {"name": "AM05", "program": "VASP 6.6.1", "in_general": "The crystal is relaxed with density functional theory in VASP, a plane-wave PAW code, using AM05, a GGA functional, with spin. DFT starts from a learned potential's guess (PET-MAD or PET-OMat) where that lies near the starting structure, and from the starting structure too where the guess goes far. A few collinear magnetic orders are tried wherever a moment survives, and the relaxation keeps the starting symmetry unless such an order lowers it. All this is at 0 K, for perfectly ordered crystals, without zero-point energy, spin–orbit coupling, a Hubbard U or long-range dispersion forces. VASP gives the energies, forces and stresses, and our own optimiser moves the atoms and the cell, with the stress corrected for the finite cutoff."}, "structure": {"cell": {"a": 5.564}, "sites": [["Hg", "4a", 0, 0, 0], ["F", "8c", 0.25, 0.25, 0.25]], "relaxed_in": "AM05", "starting_structure": "a measured one from the Crystallography Open Database", "before_relaxation": {"space_group": "Fm-3m", "cell": {"a": 5.54}, "sites": [["Hg", "4a", 0, 0, 0], ["F", "8c", 0.25, 0.25, 0.25]]}}, "values": {"volume_Å3_per_atom": 14.35, "density_g_per_cm3": 9.2, "band_gap_eV": 0.88, "least_direct_gap_eV": 0.88, "magnetic_order": "none"}, "measured": ["Measured at an unlisted temperature: a = 5.540 Å (Ebert and Woitinek, Zeitschrift für anorganische und allgemeine Chemie, 1933; COD 1010580). Cells that old were often given in kX units, and so may be 0.2% too short. The relaxed volume is 1.3% larger."], "notes_on_the_results": {"notes": ["Relaxed HgF₂: space group Fm-3m, 3 atoms in the primitive cell, 14.35 Å³ per atom, 9.20 g/cm³", "Neighbours: Hg has 8 F at 2.41 Å [HgF₈ cube]. F has 4 Hg at 2.41 Å. The shortest Hg–Hg distance is 3.93 Å.", "Elemental F couldn't be calculated in AM05, so there is no formation energy.", "Magnetism: no moments survive from a start with parallel spins.", "Band gap (AM05): 0.88 eV, direct, at Γ."]}, "run_times": {"this_calculation": ["VASP, AM05 single point, 2 runs (3 atoms): 11 s (8×8×8 k-mesh) and 15 s (5×5×5 k-mesh, spin-polarised, light settings) on 16 vCPUs (AMD EPYC).", "The learned potential PET-OMat, finite-difference Hessian to precondition DFT's relaxation, 2 runs (3 atoms): 14 to 15 s each on 4 vCPUs (Intel Xeon).", "VASP, AM05 relaxation, 2 runs (3 atoms, 3 steps): 28 s (6×6×6 k-mesh) and 33 s (432 k-points) on 16 vCPUs (AMD EPYC).", "VASP, AM05 single point with band energies (3 atoms, 432 k-points, bands at 110 k-points): 19 s on 16 vCPUs (AMD EPYC).", "Together these used 30 vCPU-minutes."]}}